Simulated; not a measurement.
{"material": "amorphous Zn₄₅In₃₄Sn₂₁ oxide", "nominal_atomic_percent": {"In": 14.29, "O": 57.98, "Sn": 8.82, "Zn": 18.91}, "how_its_cells_were_made": "The learned potential PET-MAD-S 1.6 cooled 6 melts of about 99 atoms (starting temperature 3200 to 4000 K) at 71 to 240 K/ps, with its pressure corrected to DFT's, to 45% of their starting temperature, and then to 300 K in a few ps. VASP, in r²SCAN+rVV10 without spin, then relaxed each glass's atoms and volume at 0 K. Springs kept the hot anions from pairing. So fast a quench leaves more disorder than a real glass has, and the composition may really crystallise or unmix.", "cell": "Number 5 of 6. One cell's values scatter about the glass's.", "atoms_in_the_cell": {"In": 14, "O": 58, "Sn": 9, "Zn": 19}, "structure": {"method": "A learned potential's quench, last relaxed in r²SCAN+rVV10 by our DFT code.", "cubic_cell_side_angstrom": 10.718, "positions_angstrom": {"In": [[2.79, 9.62, 0.17], [4.16, 1.86, 0.68], [2.64, 10.45, 3.61], [7.95, 1.53, 5.65], [5.38, 1.88, 3.54], [6.17, 2.2, 8.27], [1.81, 5.83, 6.29], [3.35, 4.7, 3.21], [3.99, 7.72, 5.22], [5.32, 7.83, 2.44], [7.72, 7.77, 5.64], [6.29, 4.85, 4.45], [7.27, 7.07, 9.88], [0.68, 2.39, 0.73]], "O": [[5.15, 3.47, 9.84], [6.73, 0.19, 4.39], [7.63, 4.91, 9.9], [4.67, 3.48, 1.97], [9.63, 0.57, 7.77], [10.28, 0.66, 0.3], [9.61, 8.45, 6.1], [4.53, 3.66, 4.71], [9.66, 3.76, 4.17], [9.08, 9.34, 1.96], [7.33, 2.81, 0.98], [8.78, 6.88, 0.59], [6.68, 0.5, 6.99], [10.0, 3.82, 1.38], [4.41, 9.27, 3.94], [1.29, 7.66, 7.6], [6.45, 9.02, 1.15], [3.48, 8.11, 9.62], [2.86, 0.39, 1.61], [5.5, 6.28, 0.85], [1.93, 3.97, 4.64], [4.32, 0.3, 9.99], [3.9, 9.45, 6.93], [7.23, 8.16, 3.57], [4.79, 6.24, 3.82], [0.92, 1.62, 2.81], [1.75, 10.41, 9.04], [1.02, 8.14, 0.45], [9.79, 1.04, 4.91], [5.75, 0.75, 1.87], [10.6, 3.27, 9.55], [5.87, 8.2, 6.25], [2.19, 5.6, 1.78], [2.41, 2.52, 10.32], [0.98, 9.29, 3.01], [4.13, 1.87, 7.52], [7.85, 5.7, 5.4], [2.64, 4.14, 7.38], [8.1, 2.98, 7.27], [10.33, 6.92, 3.36], [7.12, 2.88, 4.2], [5.54, 6.41, 8.84], [3.75, 1.16, 4.69], [5.79, 4.12, 7.17], [7.33, 4.99, 2.51], [6.5, 8.91, 9.03], [1.48, 9.88, 5.53], [8.1, 6.75, 7.85], [10.51, 5.66, 6.45], [3.34, 8.04, 1.69], [7.28, 0.87, 9.63], [1.29, 1.96, 6.22], [9.47, 8.86, 9.09], [8.64, 1.16, 2.41], [2.06, 7.08, 4.51], [0.03, 6.01, 9.31], [2.89, 5.42, 9.64], [3.76, 6.5, 6.92]], "Sn": [[8.47, 3.26, 2.59], [4.37, 4.89, 8.33], [7.33, 10.21, 2.59], [0.42, 2.53, 4.49], [4.86, 8.13, 8.11], [3.19, 2.69, 5.97], [6.28, 4.44, 0.65], [1.44, 7.38, 2.38], [10.03, 7.22, 7.8]], "Zn": [[7.6, 4.91, 7.46], [1.51, 4.14, 9.17], [2.05, 9.44, 7.36], [1.67, 7.1, 9.51], [6.01, 10.26, 10.46], [7.92, 10.2, 8.29], [10.58, 10.51, 9.31], [0.34, 8.45, 4.77], [8.6, 7.29, 2.45], [8.44, 1.36, 0.33], [5.36, 10.27, 5.76], [9.82, 8.5, 0.29], [9.73, 5.6, 4.69], [2.94, 1.2, 8.83], [10.39, 0.03, 2.35], [9.63, 2.46, 8.23], [3.63, 6.47, 0.39], [9.54, 4.99, 10.54], [0.11, 0.21, 6.33]]}}, "density": {"method": "The volume that VASP's r²SCAN+rVV10 gave after the learned potential's quench.", "known_error": "It was 4% from the measured density (root mean square) in 45 oxide glasses and dense films.", "g_per_cm3": 6.54}, "thermal_conductivity": {"method": "Calculated by the harmonic theory of Allen and Feldman, in r²SCAN+rVV10 without spin, by our plane-wave PAW DFT code. That relaxed the cell's atoms again at its volume, to 0.003 eV/Å, and found its force constants by perturbation theory, at 500 eV and Γ. They were interpolated to 4×4×4 wavevectors, with the long-ranged forces of the Born charges. A mode's diffusivity sums its couplings to the others by the heat flux, and we gave that sum's delta function a Gaussian's standard deviation of 0.99 meV, which is four spacings of the lower half of the modes. The modes have Bose–Einstein statistics, and the structure is frozen at every temperature. Anharmonicity, the long free paths of sound waves, any electrons' heat and a film's interfaces are left out.", "known_error": "It usually reads low, and it failed its check on films. For about 55 bulk oxide glasses at room temperature, it gave a median 0.8 of the measured value, and 0.65 to 1.1 for eight in ten. About a quarter of those were measured as diffusivities, which we multiplied by our own heat capacities. For 19 oxide and nitride films the median was 0.8 too, but that range was 0.5 to 1.6, and it predicted the changes between one laboratory's films no better than assuming none. In–Zn and In–Ga–Zn oxides read 0.45 to 0.75, and no oxide of Hf or Zr could be checked. Other temperatures are nearly unchecked, and the cold values can be much lower still, as Si₃N₄'s was at 100 K.", "at_300_k_w_per_m_k": 0.829, "along_x_y_and_z_at_300_k_w_per_m_k": [0.875, 0.805, 0.808], "by_temperature_w_per_m_k": {"100 K": 0.457, "150 K": 0.607, "200 K": 0.71, "250 K": 0.781, "300 K": 0.829, "400 K": 0.887, "500 K": 0.918, "600 K": 0.936}}, "dielectric_response": {"method": "Perturbation theory in r²SCAN+rVV10 by our DFT code, on a shifted 2×2×2 mesh, with the ions' part from the harmonic modes at Γ. One soft mode can dominate that part in a cell.", "known_error": "These weren't themselves checked against measurements. In 356 oxide cells both constants were a median 2% above those of a method in VASP, whose static constant erred by about 25% against measured oxides. That one was 1.6 to 1.8 times too high for five of nine films with much La or Zr, and only 0.4 to 0.6 of the four highest measured constants, those of Nb₂O₅, SrTa₂O₆, LaLuO₃ and a bismuth borate.", "electronic_dielectric_constant": 4.48, "static_dielectric_constant": 16.8, "mean_born_charges_e": {"In": 3.26, "O": -2.12, "Sn": 3.99, "Zn": 2.17}}, "notes_on_the_results": {"remarks": ["1 of the 6 melts showed Bragg peaks at first, and ended amorphous only when cooled again, faster."]}, "run_times": ["r²SCAN+rVV10 relaxation, perturbation theory with a field and Allen–Feldman sums in our DFT code (100 atoms): 746 s on 16 vCPUs (AMD EPYC)."]}